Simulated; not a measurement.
{"formula": "Th2Se5", "space_group": "Pbcn", "property": "point defect", "of": {"defect": "Cl on Se's site", "site": ["Se", "4c", 0, 0.7496, 0.25]}, "method": {"name": "HSE06 supercell at one k-point, with the atoms held where r²SCAN left them after a search in PBEsol, and corrected for its size", "program": "VASP 6.6.1, with our DFT code for the band gap and the permittivities, and pydefect 0.10.1 for the correction"}, "notes": ["Charges from +1 to −1 were calculated, in a supercell of 56 atoms whose images lie 11.4 Å apart. There, at one mean-value k-point, away from Γ, VASP relaxed twelve defect structures with PBEsol, and then, with r²SCAN, the best at each charge that the defect held. A relaxation stops, often at its first step in the second functional, once it is predicted to gain under 4 meV more in the first or 8 meV in the second, and that gain is counted. One that runs out of steps may have up to 50 meV left. The size correction (after Kumagai and Oba) uses a static permittivity of 19 to 90 by axis. Of three sites it is on the one that is lowest at a charge of +1, by 0.24 and 0.24 eV in PBEsol. Its other charges were started only there, and on another site its levels may differ.", "Only the nearest neighbours are listed, so longer bonds may be left out.", "A shallow level's depth isn't the hybrid's own, since the model takes its mass and permittivity from the study in r²SCAN."], "caution": "Some of these results are doubtful; see the notes after them.", "values": {"host_band_gap_eV": 1.36, "stable_charges": [1, 0], "further_charges_may_be_stable": true, "transition_levels": [{"charges": "+1/0", "above_valence_band_eV": 1.36, "below_conduction_band_eV": 0.0, "kind": "shallow donor"}]}, "structure": {"cell": {"a": 8.029, "b": 10.722, "c": 8.041}, "sites": [["Th", "8d", 0.262, 0.1471, -0.0129], ["Se", "4c", 0, 0.7496, 0.25], ["Se", "8d", 0.11, 0.1021, 0.3596], ["Se", "8d", 0.1325, 0.3927, 0.1162]], "relaxed_in": "r²SCAN", "starting_structure": "a measured one from the Crystallography Open Database"}, "ground_state": {"method": "r²SCAN", "program": "our DFT code", "energy_above_hull_meV_per_atom": 0, "magnetic_order": "none"}, "notes_on_the_results": {"notes": ["VASP then ran HSE06 on two of the defect's structures and on the perfect cell, with the atoms held. Those are the states that were stable in r²SCAN or might become so, and the hybrid hasn't tested any other charge. The valence-band top is the perfect cell's highest level, moved by r²SCAN's step from its k-point to the true top, and the gap of 1.4 eV is HSE06's by our DFT code. These values leave out spin–orbit coupling, which narrows the ground state's gap by 0.03 eV.", "As the Fermi level rises through the gap, the defect's charge goes from +1 to 0. (+1/0) is shallow: no deeper state of its electron was found, and a hydrogen-like model with a calculated band mass of 0.25 free-electron masses binds it by under 0.01 eV. No negative state was found to be stable in the gap.", "Counting from the valence-band top, the study from r²SCAN's energies, in the same gap, has (+1/0) shallow, under 0.01 eV from the conduction-band bottom by a hydrogen-like model.", "At a charge of +1, it has 4 Th at 3.10 to 3.13 Å and 8 Se at 3.51 Å, where Se had 4 Th at 3.05 Å and 8 Se at 3.48 to 3.63 Å.", "In HSE06 some of the charge is in a band at a charge of 0, so that state is left out.", "Much of the conduction-band bottom lies on Th, whose 5f levels r²SCAN misplaces, so the defect's levels are less sure than usual. At a charge of −1 the extra electrons spread widely from each of the search's usual starting structures that settled in PBEsol, whose conduction band lies too low. So four distorted starting structures were relaxed again at a k-point where that band lies 0.17 eV higher. None gave a settled structure with those electrons localised in the gap. A DX centre isn't ruled out.", "These further numbers aren't settled. A state at a charge of 0 isn't counted, since some of the charge is in a band. If it is counted, then by HSE06's own states, at +1 and 0, (+1/0) lies 0.45 eV inside the conduction band. The energy of so spread an electron depends on the cell. At its one k-point, the perfect crystal's lowest empty level lies 0.65 eV above the conduction-band bottom, and the electron gains up to 0.09 eV by exchange with itself.", "The remaining notes are on the crystal's structure and ground state.", "At its size, the gap in r²SCAN is typically 20 to 40% too narrow, by our tests, and can be under half the real one."], "on_the_method": {"known_error": "Twenty donors' levels were 0.13 eV from measured ones on average, but the eight deeper than 0.1 eV were 0.3 off and the worst 1.2."}}, "run_times": {"this_property": ["Our DFT code, r²SCAN single point (28 atoms, 3×3×3 k-mesh): 20 s on 4 vCPUs (Intel Xeon).", "Our DFT code, r²SCAN single point (28 atoms, 72 k-points): 17 s on 16 vCPUs (AMD EPYC).", "Our DFT code, HSE06 single point with band energies (28 atoms, 24 k-points, bands at 4 k-points): 80 min on 32 vCPUs (Intel Xeon).", "Our DFT code, r²SCAN single point with band energies (28 atoms, 36 k-points, bands at 4 k-points): 14 s on 16 vCPUs (AMD EPYC).", "Our DFT code, r²SCAN DFPT Γ-point phonons, permittivity and Born charges with their ground state (28 atoms, 36 k-points, 800-point k-mesh for the field's response in a reduced basis): 44 min on 32 vCPUs (Intel Xeon).", "pydefect, finite-size charge corrections, 16 runs: 2 to 3 s each on 4 vCPUs, summing to 33 s.", "Its runs, timed or not, include those on the perfect crystal, and the semilocal search for the defect's structures."]}}